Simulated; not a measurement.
{"material": "YGe on c-BN(110)", "family": "contacts to nitride semiconductors", "design": {"semiconductor": "c-BN", "face": "(110)", "contact": "YGe"}, "name": "YGe on c-BN(110)", "semiconductor": "c-BN", "semiconductor_face": "(110)", "contact": "YGe", "contact_structure": "CrB type", "contact_space_group": "Cmcm", "spin": "none, so any magnetic order is left out", "terminating_element": null, "segregated_element": null, "method": "Periodic cells of alternating semiconductor and contact, each with two interfaces and its own orientation of the contact, which takes the strain. The learned potential PET-MAD chose each cell's endings and arrangement. Our DFT code then relaxed all but the semiconductor's middle in r²SCAN (PAW, 480 eV). A barrier joins r²SCAN's Fermi level to the bulk's HSE06 band edges through the electrostatic potential in that middle, with spin–orbit coupling in the valence edge. It and the interface energy are means of the cell's two interfaces. The interface energy is against the bulk semiconductor and the strained contact, whose strain energy is the learned potential's, at the chemical potentials given, which are in the middle of any range that is left free, and against the pure element for any added atoms. That with no reservoir has each cell at the potentials that favour it least, of those that the two crystals allow. A relaxation has settled once its forces are under 0.12 eV/Å and the next step promises under 0.03 eV, or once they are under 0.35 eV/Å and two steps have gained under 0.03 eV.", "check_against_measurements": {"summary": "This method failed its comparison with measurements on such contacts. Against published electron barriers of 13 contacts on GaN and AlN, it was 1.16 eV off (root mean square), though studies of n-type and p-type layers differ by more than that among themselves. Within one study, the difference between two contacts was 1.00 eV off, which is worse than the 0.42 eV of predicting none. AlGaN₂, BN, most compounds and interface energies are unchecked. That comparison came before the search was made to favour stoichiometric faces, and a rerun of most of its cases was still worse than predicting none. The calculated gaps of GaN and AlN are 3.15 and 5.61 eV, against a measured 3.43 (Liu et al., MRS Proceedings) and 6.02 (Physical Review B 82, 075208, 2010). So these values are this method's, and aren't known to be a real contact's.", "properties": {}}, "notes": ["every interface is clean and at 0 K; the search lets the outer 3 to 4 Å of each crystal mix, which for a reactive metal can take up most or all of the contact, as that may be only 11 Å thick", "the search is short and can miss the lowest arrangement, and the barriers have no image lowering or band bending", "the k-mesh is shifted to leave out the zone's centre, so states at a band's very edge aren't sampled; a negative barrier means that the Fermi level lies in the band, and its size is rough", "VASP supplied the band edges' small steps from the k-mesh to the true extrema, and the spin–orbit shift", "in choosing the cells, any more or less N than a stoichiometric face has was priced at whichever end of the semiconductor's range of chemical potentials favours it least"], "caution": "Some of these results are doubtful; see the notes after them.", "electron_barrier_eV": 2.6, "hole_barrier_eV": 3.18, "hse06_band_gap_eV": 5.78, "interface_energy_J_per_m2": 2.57, "interface_energy_with_no_reservoir_J_per_m2": 3.24, "values_are": "means over the cells", "cells_without_a_result": 0, "barrier_standard_error_eV": 0.19, "barrier_standard_error_is": "from the 0.27 eV by which such a contact's cells usually scatter", "chemical_potentials_against_the_elements_eV": {"B": -1.32, "N": -1.32, "Y": -1.0, "Ge": -1.0}, "cells": [{"contact_face": "(010)", "contact_strains_percent": [5.5, 3.2], "area_angstrom2": 55.4, "formula": "B94Ge18N96Y18", "electron_barrier_eV": 2.41, "hole_barrier_eV": 3.37, "interface_energy_J_per_m2": 2.65, "k_mesh": [6, 2, 1], "largest_force_eV_per_angstrom": 0.257, "relaxation_settled": true, "thickest_mixed_layer_angstrom": 0.0, "contact_atoms": 36, "contact_atoms_over_3.6_angstrom_from_the_semiconductors": 24, "structure_from_the_learned_potential": {"lattice_angstrom": [[2.555, 3.613, 0.0], [-10.22, 7.227, 0.0], [2.968, -3.025, 37.248]], "species": ["Y", "Y", "Y", "Ge", "Ge", "Ge", "Ge", "Ge", "Ge", "Y", "Y", "Y", "N", "N", "N", "N", "N", "N", "B", "B", "B", "B", "B", "B", "B", "N", "N", "N", "N", "N", "B", "B", "B", "N", "B", "N", "B", "N", "N", "B", "N", "N", "N", "B", "B", "B", "B", "B", "B", "N", "N", "N", "B", "B", "N", "B", "B", "N", "N", "N", "B", "N", "B", "N", "N", "N", "B", "B", "B", "N", "B", "N", "N", "N", "N", "N", "N", "B", "B", "B", "B", "B", "B", "N", "N", "N", "N", "N", "N", "B", "B", "B", "B", "B", "B", "N", "N", "N", "N", "N", "N", "B", "B", "B", "B", "B", "B", "N", "N", "N", "N", "N", "N", "B", "B", "B", "B", "B", "B", "N", "N", "N", "N", "N", "N", "B", "B", "B", "B", "B", "B", "N", "N", "N", "N", "N", "N", "B", "B", "B", "B", "B", "B", "N", "B", "B", "B", "N", "B", "N", "N", "N", "B", "N", "B", "B", "B", "B", "N", "N", "N", "N", "B", "N", "N", "B", "B", "B", "B", "B", "B", "N", "N", "N", "B", "N", "N", "B", "N", "B", "N", "B", "B", "B", "N", "N", "N", "N", "B", "N", "B", "B", "B", "B", "B", "B", "N", "N", "N", "N", "N", "N", "Y", "Y", "Y", "Ge", "Ge", "Ge", "Ge", "Ge", "Ge", "Y", "Y", "Y", "Y", "Y", "Y", "Ge", "Ge", "Ge", "Ge", "Ge", "Ge", "Y", "Y", "Y"], "cartesian_positions_angstrom": [[-0.173, 1.336, -14.827], [-3.686, 3.848, -14.651], [-7.023, 6.098, -14.664], [-0.599, 4.394, -14.332], [-7.456, 9.188, -14.283], [-4.061, 6.788, -14.122], [1.011, 3.19, -12.645], [-2.143, 5.523, -12.591], [-6.048, 7.898, -12.554], [-1.834, 2.654, -11.913], [-8.93, 7.145, -11.659], [-6.341, 4.806, -10.537], [-7.856, 6.35, -9.717], [-4.912, 6.381, -9.704], [-7.736, 9.864, -9.618], [-2.522, 2.63, -9.602], [-0.052, 2.627, -9.59], [-2.472, 6.315, -9.568], [-3.757, 5.66, -9.346], [-6.449, 9.189, -9.37], [1.222, 1.974, -9.336], [-1.252, 5.602, -9.331], [-1.279, 1.937, -9.284], [-7.666, 7.169, -8.389], [-5.07, 7.192, -8.361], [-6.399, 8.078, -8.384], [-1.278, 4.496, -8.317], [-3.806, 4.528, -8.316], [-8.968, 8.102, -8.327], [1.254, 4.465, -8.294], [-0.026, 3.616, -8.279], [-0.02, -0.011, -8.273], [-2.557, 3.647, -8.286], [-3.813, 8.061, -8.249], [-5.103, 3.651, -8.244], [-7.677, 6.298, -7.073], [-6.384, 5.39, -7.051], [-5.118, 6.307, -7.039], [-7.675, 9.913, -7.029], [-6.385, 9.006, -7.026], [-2.554, 2.716, -7.022], [-0.006, 2.711, -7.018], [-2.528, 6.322, -6.992], [1.269, 1.797, -6.982], [-3.83, 5.446, -6.984], [-1.276, 5.436, -6.962], [-1.278, 1.821, -6.956], [-7.664, 7.203, -5.77], [-5.11, 7.216, -5.753], [-6.396, 8.116, -5.767], [-6.389, 4.506, -5.74], [-8.948, 8.113, -5.747], [-0.002, -0.012, -5.738], [-2.554, 3.626, -5.724], [-3.826, 4.524, -5.739], [0.004, 3.615, -5.72], [-5.108, 3.624, -5.725], [-1.277, 0.903, -5.734], [-1.27, 4.511, -5.74], [-7.669, 6.313, -4.487], [-6.39, 5.412, -4.472], [-7.667, 9.924, -4.478], [-6.385, 9.023, -4.471], [-5.112, 6.314, -4.474], [0.001, 2.701, -4.469], [-2.555, 2.706, -4.471], [-3.831, 5.426, -4.455], [1.279, 1.799, -4.462], [-1.277, 1.81, -4.448], [-2.548, 6.321, -4.468], [-1.275, 5.42, -4.456], [-6.387, 8.13, -3.194], [-3.832, 4.517, -3.194], [-6.387, 4.517, -3.194], [-1.278, 4.517, -3.194], [-8.942, 8.13, -3.194], [-1.278, 0.903, -3.194], [-7.665, 7.227, -3.194], [-5.11, 3.613, -3.194], [-5.11, 7.227, -3.194], [-2.555, 3.613, -3.194], [-10.22, 7.227, -3.194], [0.0, 3.613, -3.194], [-7.665, 6.323, -1.916], [-2.555, 6.323, -1.916], [-5.11, 6.323, -1.916], [-2.555, 2.71, -1.916], [-7.665, 9.936, -1.916], [0.0, 2.71, -1.916], [-6.387, 9.033, -1.916], [-3.832, 5.42, -1.916], [-6.387, 5.42, -1.916], [-1.278, 5.42, -1.916], [1.278, 1.807, -1.916], [-1.278, 1.807, -1.916], [-6.387, 8.13, -0.639], [-3.832, 4.517, -0.639], [-6.387, 4.517, -0.639], [-1.278, 4.517, -0.639], [-8.942, 8.13, -0.639], [-1.278, 0.903, -0.639], [-7.665, 7.227, -0.639], [-5.11, 3.613, -0.639], [-5.11, 7.227, -0.639], [-2.555, 3.613, -0.639], [0.0, 0.0, -0.639], [0.0, 3.613, -0.639], [-7.665, 6.323, 0.639], [-2.555, 6.323, 0.639], [-5.11, 6.323, 0.639], [-2.555, 2.71, 0.639], [-7.665, 9.936, 0.639], [0.0, 2.71, 0.639], [-6.387, 9.033, 0.639], [-3.832, 5.42, 0.639], [-6.387, 5.42, 0.639], [-1.278, 5.42, 0.639], [-8.942, 9.033, 0.639], [-1.278, 1.807, 0.639], [-6.387, 8.13, 1.916], [-3.832, 4.517, 1.916], [-6.387, 4.517, 1.916], [-1.278, 4.517, 1.916], [-8.942, 8.13, 1.916], [-1.278, 0.903, 1.916], [-7.665, 7.227, 1.916], [-5.11, 3.613, 1.916], [-5.11, 7.227, 1.916], [-2.555, 3.613, 1.916], [-10.22, 7.227, 1.916], [0.0, 3.613, 1.916], [-7.665, 6.323, 3.194], [-2.555, 6.323, 3.194], [-5.11, 6.323, 3.194], [-2.555, 2.71, 3.194], [-7.665, 9.936, 3.194], [0.0, 2.71, 3.194], [-6.387, 9.033, 3.194], [-3.832, 5.42, 3.194], [-6.387, 5.42, 3.194], [-1.278, 5.42, 3.194], [1.278, 1.807, 3.194], [-1.278, 1.807, 3.194], [-1.274, 4.516, 4.464], [0.0, 0.005, 4.45], [-0.002, 3.613, 4.455], [-2.555, 3.618, 4.459], [-1.282, 0.901, 4.471], [-7.665, 7.219, 4.46], [-8.941, 8.126, 4.471], [-6.39, 8.117, 4.474], [-3.834, 4.512, 4.479], [-5.111, 3.609, 4.469], [-6.389, 4.508, 4.486], [-5.106, 7.218, 4.473], [-1.281, 5.429, 5.726], [-1.284, 1.817, 5.728], [1.273, 1.804, 5.727], [0.001, 2.704, 5.738], [-2.555, 6.319, 5.735], [-7.672, 9.93, 5.732], [-2.554, 2.716, 5.742], [-6.389, 9.022, 5.733], [-7.666, 6.305, 5.746], [-5.112, 6.308, 5.767], [-3.826, 5.409, 5.764], [-6.381, 5.396, 5.771], [-0.013, 0.005, 6.958], [-0.004, 3.632, 6.965], [-7.676, 7.214, 6.981], [-2.553, 3.639, 6.987], [-1.256, 4.52, 6.995], [-8.958, 8.117, 7.015], [-1.279, 0.908, 7.019], [-5.102, 7.201, 7.025], [-6.397, 8.104, 7.024], [-3.84, 4.499, 7.045], [-2.548, 7.195, 7.049], [-3.838, 8.104, 7.072], [-1.276, 5.46, 8.248], [-2.539, 6.263, 8.253], [1.251, 1.8, 8.277], [-6.411, 9.02, 8.271], [-1.283, 1.835, 8.286], [-7.691, 9.879, 8.299], [-7.694, 6.29, 8.322], [-2.532, 2.719, 8.319], [-0.001, 2.687, 8.322], [-3.79, 5.387, 8.366], [-5.125, 6.268, 8.383], [-6.391, 5.359, 8.391], [-0.006, 0.126, 9.285], [-7.717, 7.387, 9.332], [0.021, 3.793, 9.335], [-2.476, 3.85, 9.352], [-5.164, 7.383, 9.367], [-1.193, 4.51, 9.571], [-8.994, 8.033, 9.583], [1.306, 4.432, 9.604], [-6.455, 8.05, 9.611], [-3.634, 4.573, 9.707], [-4.02, 8.156, 9.721], [-2.507, 6.617, 10.546], [-5.101, 8.95, 11.664], [-0.582, 0.843, 11.926], [-4.772, 6.084, 12.546], [-0.886, 3.71, 12.616], [-7.955, 8.614, 12.647], [-2.779, 4.953, 14.136], [-6.198, 7.362, 14.256], [0.658, 2.576, 14.357], [-5.747, 4.268, 14.644], [-2.413, 2.022, 14.693], [-9.134, 6.75, 14.824], [-2.777, 4.94, 17.14], [-6.162, 7.331, 17.168], [0.615, 2.559, 17.243], [-5.748, 4.331, 17.662], [-9.152, 6.75, 17.744], [-2.363, 1.949, 17.726], [-4.051, 3.128, 19.549], [-7.449, 5.535, 19.491], [-0.666, 0.747, 19.591], [-4.457, 6.121, 20.04], [-7.882, 8.564, 20.04], [-1.096, 3.753, 20.13]]}, "structure_relaxed_in_r2scan": {"lattice_angstrom": [[2.555, 3.613, 0.0], [-10.22, 7.227, 0.0], [2.958, -2.982, 37.22]], "species": ["Y", "Y", "Y", "Ge", "Ge", "Ge", "Ge", "Ge", "Ge", "Y", "Y", "Y", "N", "N", "N", "N", "N", "N", "B", "B", "B", "B", "B", "B", "B", "N", "N", "N", "N", "N", "B", "B", "B", "N", "B", "N", "B", "N", "N", "B", "N", "N", "N", "B", "B", "B", "B", "B", "B", "N", "N", "N", "B", "B", "N", "B", "B", "N", "N", "N", "B", "N", "B", "N", "N", "N", "B", "B", "B", "N", "B", "N", "N", "N", "N", "N", "N", "B", "B", "B", "B", "B", "B", "N", "N", "N", "N", "N", "N", "B", "B", "B", "B", "B", "B", "N", "N", "N", "N", "N", "N", "B", "B", "B", "B", "B", "B", "N", "N", "N", "N", "N", "N", "B", "B", "B", "B", "B", "B", "N", "N", "N", "N", "N", "N", "B", "B", "B", "B", "B", "B", "N", "N", "N", "N", "N", "N", "B", "B", "B", "B", "B", "B", "N", "B", "B", "B", "N", "B", "N", "N", "N", "B", "N", "B", "B", "B", "B", "N", "N", "N", "N", "B", "N", "N", "B", "B", "B", "B", "B", "B", "N", "N", "N", "B", "N", "N", "B", "N", "B", "N", "B", "B", "B", "N", "N", "N", "N", "B", "N", "B", "B", "B", "B", "B", "B", "N", "N", "N", "N", "N", "N", "Y", "Y", "Y", "Ge", "Ge", "Ge", "Ge", "Ge", "Ge", "Y", "Y", "Y", "Y", "Y", "Y", "Ge", "Ge", "Ge", "Ge", "Ge", "Ge", "Y", "Y", "Y"], "cartesian_positions_angstrom": [[-0.23, 1.312, -14.82], [-3.757, 3.83, -14.566], [-7.068, 6.07, -14.668], [-0.637, 4.358, -14.294], [-7.515, 9.154, -14.3], [-4.149, 6.783, -14.096], [0.985, 3.16, -12.631], [-2.109, 5.446, -12.469], [-6.126, 7.912, -12.521], [-1.872, 2.622, -11.868], [-8.952, 7.152, -11.713], [-6.345, 4.866, -10.598], [-7.858, 6.374, -9.712], [-4.903, 6.413, -9.705], [-7.74, 9.894, -9.576], [-2.52, 2.643, -9.57], [-0.05, 2.632, -9.551], [-2.477, 6.354, -9.551], [-3.75, 5.69, -9.364], [-6.449, 9.203, -9.386], [1.226, 1.986, -9.321], [-1.26, 5.586, -9.426], [-1.279, 1.947, -9.269], [-7.663, 7.184, -8.422], [-5.064, 7.218, -8.381], [-6.399, 8.094, -8.373], [-1.277, 4.515, -8.322], [-3.798, 4.551, -8.321], [-8.972, 8.112, -8.313], [1.257, 4.476, -8.28], [-0.029, 3.626, -8.307], [-0.018, -0.003, -8.304], [-2.554, 3.656, -8.324], [-3.813, 8.092, -8.256], [-5.105, 3.675, -8.288], [-7.673, 6.31, -7.075], [-6.38, 5.406, -7.072], [-5.108, 6.313, -7.043], [-7.672, 9.929, -7.017], [-6.38, 9.014, -7.044], [-2.559, 2.724, -7.022], [-0.013, 2.714, -7.003], [-2.53, 6.339, -6.992], [1.272, 1.801, -6.998], [-3.823, 5.452, -7.007], [-1.286, 5.443, -6.997], [-1.291, 1.817, -6.975], [-7.665, 7.207, -5.782], [-5.101, 7.219, -5.772], [-6.392, 8.117, -5.77], [-6.387, 4.518, -5.736], [-8.95, 8.121, -5.745], [0.001, -0.009, -5.743], [-2.56, 3.624, -5.739], [-3.827, 4.526, -5.747], [-0.009, 3.615, -5.729], [-5.114, 3.628, -5.737], [-1.283, 0.897, -5.734], [-1.275, 4.519, -5.74], [-7.669, 6.319, -4.481], [-6.386, 5.417, -4.478], [-7.667, 9.932, -4.471], [-6.386, 9.023, -4.482], [-5.107, 6.321, -4.472], [-0.004, 2.706, -4.463], [-2.554, 2.71, -4.465], [-3.831, 5.423, -4.469], [1.278, 1.803, -4.467], [-1.281, 1.806, -4.46], [-2.552, 6.328, -4.463], [-1.282, 5.426, -4.463], [-6.387, 8.13, -3.194], [-3.832, 4.517, -3.194], [-6.387, 4.517, -3.194], [-1.278, 4.517, -3.194], [-8.942, 8.13, -3.194], [-1.278, 0.903, -3.194], [-7.665, 7.227, -3.194], [-5.11, 3.613, -3.194], [-5.11, 7.227, -3.194], [-2.555, 3.613, -3.194], [-10.22, 7.227, -3.194], [0.0, 3.613, -3.194], [-7.665, 6.323, -1.916], [-2.555, 6.323, -1.916], [-5.11, 6.323, -1.916], [-2.555, 2.71, -1.916], [-7.665, 9.936, -1.916], [0.0, 2.71, -1.916], [-6.387, 9.033, -1.916], [-3.832, 5.42, -1.916], [-6.387, 5.42, -1.916], [-1.278, 5.42, -1.916], [1.278, 1.807, -1.916], [-1.278, 1.807, -1.916], [-6.387, 8.13, -0.639], [-3.832, 4.517, -0.639], [-6.387, 4.517, -0.639], [-1.278, 4.517, -0.639], [-8.942, 8.13, -0.639], [-1.278, 0.903, -0.639], [-7.665, 7.227, -0.639], [-5.11, 3.613, -0.639], [-5.11, 7.227, -0.639], [-2.555, 3.613, -0.639], [0.0, 0.0, -0.639], [0.0, 3.613, -0.639], [-7.665, 6.323, 0.639], [-2.555, 6.323, 0.639], [-5.11, 6.323, 0.639], [-2.555, 2.71, 0.639], [-7.665, 9.936, 0.639], [0.0, 2.71, 0.639], [-6.387, 9.033, 0.639], [-3.832, 5.42, 0.639], [-6.387, 5.42, 0.639], [-1.278, 5.42, 0.639], [-8.942, 9.033, 0.639], [-1.278, 1.807, 0.639], [-6.387, 8.13, 1.916], [-3.832, 4.517, 1.916], [-6.387, 4.517, 1.916], [-1.278, 4.517, 1.916], [-8.942, 8.13, 1.916], [-1.278, 0.903, 1.916], [-7.665, 7.227, 1.916], [-5.11, 3.613, 1.916], [-5.11, 7.227, 1.916], [-2.555, 3.613, 1.916], [-10.22, 7.227, 1.916], [0.0, 3.613, 1.916], [-7.665, 6.323, 3.194], [-2.555, 6.323, 3.194], [-5.11, 6.323, 3.194], [-2.555, 2.71, 3.194], [-7.665, 9.936, 3.194], [0.0, 2.71, 3.194], [-6.387, 9.033, 3.194], [-3.832, 5.42, 3.194], [-6.387, 5.42, 3.194], [-1.278, 5.42, 3.194], [1.278, 1.807, 3.194], [-1.278, 1.807, 3.194], [-1.276, 4.525, 4.465], [-0.002, 0.002, 4.461], [-0.006, 3.622, 4.463], [-2.555, 3.618, 4.468], [-1.277, 0.906, 4.467], [-7.666, 7.221, 4.469], [-8.944, 8.131, 4.466], [-6.389, 8.125, 4.472], [-3.832, 4.516, 4.474], [-5.11, 3.609, 4.478], [-6.389, 4.513, 4.48], [-5.106, 7.217, 4.482], [-1.278, 5.44, 5.74], [-1.282, 1.821, 5.74], [1.27, 1.812, 5.732], [0.002, 2.714, 5.739], [-2.553, 6.327, 5.74], [-7.67, 9.935, 5.737], [-2.546, 2.724, 5.748], [-6.386, 9.026, 5.744], [-7.671, 6.317, 5.75], [-5.113, 6.312, 5.77], [-3.822, 5.414, 5.773], [-6.387, 5.402, 5.78], [-0.011, 0.016, 6.977], [-0.005, 3.64, 6.99], [-7.669, 7.228, 6.998], [-2.544, 3.65, 7.006], [-1.249, 4.534, 6.994], [-8.953, 8.138, 7.005], [-1.28, 0.922, 7.025], [-5.101, 7.211, 7.043], [-6.393, 8.128, 7.022], [-3.83, 4.509, 7.043], [-2.546, 7.216, 7.076], [-3.839, 8.122, 7.075], [-1.271, 5.488, 8.288], [-2.536, 6.287, 8.259], [1.25, 1.828, 8.306], [-6.404, 9.044, 8.304], [-1.275, 1.858, 8.322], [-7.686, 9.909, 8.285], [-7.69, 6.316, 8.312], [-2.519, 2.752, 8.323], [0.001, 2.717, 8.32], [-3.788, 5.415, 8.382], [-5.121, 6.295, 8.376], [-6.386, 5.384, 8.42], [-0.003, 0.151, 9.281], [-7.716, 7.419, 9.318], [0.016, 3.796, 9.406], [-2.471, 3.889, 9.367], [-5.171, 7.405, 9.387], [-1.2, 4.555, 9.556], [-8.992, 8.066, 9.55], [1.308, 4.459, 9.58], [-6.462, 8.1, 9.573], [-3.622, 4.616, 9.708], [-4.025, 8.19, 9.709], [-2.517, 6.689, 10.599], [-5.139, 8.964, 11.704], [-0.635, 0.824, 11.906], [-4.859, 6.11, 12.494], [-0.872, 3.652, 12.553], [-7.989, 8.588, 12.632], [-2.838, 4.952, 14.113], [-6.252, 7.358, 14.256], [0.619, 2.561, 14.363], [-5.782, 4.252, 14.634], [-2.473, 2.016, 14.655], [-9.184, 6.74, 14.829], [-2.82, 4.939, 17.106], [-6.22, 7.342, 17.173], [0.565, 2.56, 17.265], [-5.784, 4.323, 17.627], [-9.194, 6.741, 17.703], [-2.412, 1.949, 17.736], [-4.117, 3.145, 19.493], [-7.515, 5.554, 19.514], [-0.74, 0.775, 19.653], [-4.519, 6.138, 19.999], [-7.95, 8.581, 20.04], [-1.158, 3.772, 20.139]]}}, {"contact_face": "(021)", "contact_strains_percent": [3.2, -6.1], "area_angstrom2": 55.4, "formula": "B94Ge16N96Y20", "electron_barrier_eV": 2.79, "hole_barrier_eV": 2.99, "interface_energy_J_per_m2": 2.49, "k_mesh": [6, 2, 1], "largest_force_eV_per_angstrom": 0.347, "relaxation_settled": false, "thickest_mixed_layer_angstrom": 0.0, "contact_atoms": 36, "contact_atoms_over_3.6_angstrom_from_the_semiconductors": 25, "structure_from_the_learned_potential": {"lattice_angstrom": [[2.555, 3.613, 0.0], [-10.22, 7.227, 0.0], [0.018, 0.554, 36.132]], "species": ["Y", "Y", "Ge", "Ge", "Ge", "Ge", "Y", "Y", "Y", "Y", "N", "N", "N", "N", "N", "N", "B", "B", "B", "B", "B", "B", "N", "N", "B", "B", "N", "B", "N", "N", "N", "B", "B", "B", "N", "N", "N", "N", "B", "N", "B", "B", "N", "B", "B", "B", "B", "N", "N", "N", "B", "B", "N", "B", "N", "N", "B", "B", "B", "N", "N", "B", "N", "N", "B", "N", "B", "B", "N", "N", "N", "N", "N", "N", "N", "B", "B", "B", "B", "B", "B", "N", "N", "N", "N", "N", "N", "B", "B", "B", "B", "B", "B", "N", "N", "N", "N", "N", "N", "B", "B", "B", "B", "B", "B", "N", "N", "N", "N", "N", "N", "B", "B", "B", "B", "B", "B", "N", "N", "N", "N", "N", "N", "B", "B", "B", "B", "B", "B", "N", "N", "N", "N", "N", "N", "B", "B", "B", "B", "B", "B", "B", "B", "B", "N", "N", "N", "B", "N", "B", "N", "N", "B", "B", "N", "N", "B", "B", "N", "N", "B", "N", "B", "N", "B", "B", "B", "B", "N", "N", "N", "B", "B", "N", "B", "N", "N", "B", "N", "B", "B", "N", "N", "B", "N", "N", "B", "N", "B", "B", "B", "B", "B", "B", "N", "N", "N", "N", "N", "N", "Y", "Y", "Y", "Y", "Ge", "Ge", "Ge", "Ge", "Y", "Y", "Y", "Y", "Ge", "Ge", "Ge", "Ge", "Y", "Y", "Y", "Y", "Ge", "Ge", "Ge", "Ge", "Y", "Y"], "cartesian_positions_angstrom": [[-2.211, 4.267, -14.813], [-6.048, 9.654, -14.699], [-2.181, 1.557, -13.58], [-5.997, 6.947, -13.36], [-3.955, 5.48, -12.799], [2.3, 3.708, -12.764], [-3.989, 2.831, -11.769], [-0.573, 3.163, -11.701], [-7.95, 8.096, -11.599], [-6.39, 4.874, -10.561], [-7.851, 6.431, -9.756], [-4.945, 6.433, -9.677], [-2.51, 2.649, -9.622], [-2.467, 6.301, -9.607], [-7.763, 9.806, -9.572], [-0.034, 2.606, -9.524], [-1.231, 5.466, -9.453], [-3.781, 5.676, -9.396], [-6.433, 9.252, -9.368], [-1.302, 1.928, -9.291], [1.221, 1.922, -9.27], [-7.659, 7.195, -8.373], [-6.38, 8.117, -8.367], [-3.803, 4.536, -8.344], [-5.061, 7.221, -8.343], [-2.556, 3.633, -8.298], [-1.271, 4.477, -8.296], [-5.094, 3.654, -8.275], [1.248, 4.461, -8.289], [-8.987, 8.074, -8.277], [-3.8, 8.084, -8.265], [2.52, 3.588, -8.268], [-0.025, 3.599, -8.233], [-6.368, 5.392, -7.054], [-7.658, 6.311, -7.069], [-5.105, 6.312, -7.041], [-2.556, 2.707, -7.023], [-2.526, 6.323, -7.013], [-6.375, 9.016, -7.012], [-7.683, 9.91, -7.013], [-3.822, 5.442, -6.992], [-1.278, 5.422, -6.983], [-0.012, 2.692, -6.983], [-1.29, 1.807, -6.946], [1.265, 1.78, -6.955], [-7.656, 7.214, -5.754], [-5.1, 7.222, -5.751], [-6.385, 8.123, -5.76], [-6.384, 4.518, -5.744], [-3.825, 4.52, -5.75], [-2.558, 3.622, -5.723], [-5.109, 3.625, -5.727], [-1.285, 0.895, -5.725], [2.548, 3.599, -5.715], [-8.952, 8.106, -5.734], [-1.276, 4.514, -5.737], [-0.007, 3.613, -5.701], [-6.382, 5.421, -4.467], [-6.382, 9.032, -4.465], [-7.664, 6.322, -4.482], [-5.105, 6.326, -4.474], [-3.831, 5.428, -4.461], [-2.554, 2.712, -4.467], [-2.55, 6.325, -4.466], [-1.276, 5.427, -4.454], [-7.671, 9.927, -4.464], [1.277, 1.799, -4.454], [-1.279, 1.814, -4.444], [-0.0, 2.706, -4.458], [-6.387, 8.13, -3.194], [-3.832, 4.517, -3.194], [-6.387, 4.517, -3.194], [-1.278, 4.517, -3.194], [-8.942, 8.13, -3.194], [-1.278, 0.903, -3.194], [-7.665, 7.227, -3.194], [-5.11, 3.613, -3.194], [-5.11, 7.227, -3.194], [-2.555, 3.613, -3.194], [-10.22, 7.227, -3.194], [0.0, 3.613, -3.194], [-7.665, 6.323, -1.916], [-2.555, 6.323, -1.916], [-5.11, 6.323, -1.916], [-2.555, 2.71, -1.916], [-7.665, 9.936, -1.916], [0.0, 2.71, -1.916], [-6.387, 9.033, -1.916], [-3.832, 5.42, -1.916], [-6.387, 5.42, -1.916], [-1.278, 5.42, -1.916], [1.278, 1.807, -1.916], [-1.278, 1.807, -1.916], [-6.387, 8.13, -0.639], [-3.832, 4.517, -0.639], [-6.387, 4.517, -0.639], [-1.278, 4.517, -0.639], [-8.942, 8.13, -0.639], [-1.278, 0.903, -0.639], [-7.665, 7.227, -0.639], [-5.11, 3.613, -0.639], [-5.11, 7.227, -0.639], [-2.555, 3.613, -0.639], [0.0, 0.0, -0.639], [0.0, 3.613, -0.639], [-7.665, 6.323, 0.639], [-2.555, 6.323, 0.639], [-5.11, 6.323, 0.639], [-2.555, 2.71, 0.639], [-7.665, 9.936, 0.639], [0.0, 2.71, 0.639], [-6.387, 9.033, 0.639], [-3.832, 5.42, 0.639], [-6.387, 5.42, 0.639], [-1.278, 5.42, 0.639], [-8.942, 9.033, 0.639], [-1.278, 1.807, 0.639], [-6.387, 8.13, 1.916], [-3.832, 4.517, 1.916], [-6.387, 4.517, 1.916], [-1.278, 4.517, 1.916], [-8.942, 8.13, 1.916], [-1.278, 0.903, 1.916], [-7.665, 7.227, 1.916], [-5.11, 3.613, 1.916], [-5.11, 7.227, 1.916], [-2.555, 3.613, 1.916], [-10.22, 7.227, 1.916], [0.0, 3.613, 1.916], [-7.665, 6.323, 3.194], [-2.555, 6.323, 3.194], [-5.11, 6.323, 3.194], [-2.555, 2.71, 3.194], [-7.665, 9.936, 3.194], [0.0, 2.71, 3.194], [-6.387, 9.033, 3.194], [-3.832, 5.42, 3.194], [-6.387, 5.42, 3.194], [-1.278, 5.42, 3.194], [1.278, 1.807, 3.194], [-1.278, 1.807, 3.194], [-2.548, 3.62, 4.449], [-5.11, 3.617, 4.451], [-5.116, 7.232, 4.46], [-3.833, 4.515, 4.456], [-1.282, 0.895, 4.465], [-1.27, 4.519, 4.462], [0.001, 3.61, 4.453], [-6.384, 4.513, 4.465], [0.001, -0.007, 4.466], [-6.398, 8.126, 4.475], [-8.942, 8.121, 4.481], [-7.665, 7.22, 4.465], [-3.827, 5.437, 5.688], [-2.539, 2.705, 5.731], [-5.112, 6.316, 5.734], [-1.263, 5.424, 5.712], [-1.269, 1.792, 5.723], [-2.54, 6.324, 5.732], [-0.003, 2.697, 5.741], [1.277, 1.797, 5.741], [-7.665, 9.915, 5.76], [-6.389, 5.404, 5.743], [-7.673, 6.293, 5.747], [-6.392, 9.004, 5.759], [-2.529, 3.618, 6.966], [-5.097, 3.641, 6.959], [0.002, 3.608, 6.97], [-1.263, 4.522, 7.002], [-3.796, 4.514, 7.004], [-1.282, 0.884, 7.019], [-7.669, 10.809, 7.01], [-7.677, 7.175, 7.006], [-3.834, 8.096, 7.028], [-5.112, 7.197, 7.034], [-8.956, 8.102, 7.047], [-6.402, 8.075, 7.058], [-3.83, 5.575, 8.065], [-5.083, 6.237, 8.252], [-1.267, 5.439, 8.266], [-1.283, 1.8, 8.273], [-2.539, 2.711, 8.299], [-2.538, 6.331, 8.302], [1.252, 1.788, 8.321], [-0.02, 2.677, 8.334], [-7.695, 9.877, 8.324], [-6.36, 5.368, 8.349], [-7.693, 6.244, 8.363], [-6.406, 8.945, 8.381], [-0.029, 3.799, 9.321], [-2.503, 3.768, 9.376], [-7.735, 7.359, 9.356], [-5.044, 3.799, 9.405], [-0.052, 0.041, 9.446], [-1.265, 4.516, 9.575], [1.234, 4.467, 9.561], [-9.016, 8.04, 9.652], [-6.178, 4.584, 9.68], [-6.543, 8.07, 9.683], [-3.741, 4.224, 9.918], [-5.052, 6.564, 10.579], [-7.462, 8.656, 11.703], [-0.71, 1.082, 11.791], [-3.653, 2.905, 11.865], [-7.468, 5.955, 12.775], [-1.118, 3.889, 12.979], [-5.496, 4.404, 13.468], [0.976, 2.59, 13.665], [-2.93, 5.29, 14.836], [-9.235, 7.1, 14.877], [-5.651, 7.291, 14.714], [-1.855, 1.811, 15.022], [0.694, 2.745, 16.288], [-5.74, 4.616, 16.128], [-7.439, 8.523, 16.776], [-3.722, 3.157, 16.765], [-1.185, 4.076, 18.044], [-7.522, 5.857, 18.107], [-3.96, 6.055, 18.128], [-0.06, 0.578, 18.178], [-7.773, 8.74, 19.491], [-4.009, 3.383, 19.432], [-5.754, 7.307, 20.097], [-1.93, 1.902, 19.933], [0.596, 2.821, 21.26], [-5.81, 4.642, 21.452]]}, "structure_relaxed_in_r2scan": {"lattice_angstrom": [[2.555, 3.613, 0.0], [-10.22, 7.227, 0.0], [-0.635, 0.628, 36.215]], "species": ["Y", "Y", "Ge", "Ge", "Ge", "Ge", "Y", "Y", "Y", "Y", "N", "N", "N", "N", "N", "N", "B", "B", "B", "B", "B", "B", "N", "N", "B", "B", "N", "B", "N", "N", "N", "B", "B", "B", "N", "N", "N", "N", "B", "N", "B", "B", "N", "B", "B", "B", "B", "N", "N", "N", "B", "B", "N", "B", "N", "N", "B", "B", "B", "N", "N", "B", "N", "N", "B", "N", "B", "B", "N", "N", "N", "N", "N", "N", "N", "B", "B", "B", "B", "B", "B", "N", "N", "N", "N", "N", "N", "B", "B", "B", "B", "B", "B", "N", "N", "N", "N", "N", "N", "B", "B", "B", "B", "B", "B", "N", "N", "N", "N", "N", "N", "B", "B", "B", "B", "B", "B", "N", "N", "N", "N", "N", "N", "B", "B", "B", "B", "B", "B", "N", "N", "N", "N", "N", "N", "B", "B", "B", "B", "B", "B", "B", "B", "B", "N", "N", "N", "B", "N", "B", "N", "N", "B", "B", "N", "N", "B", "B", "N", "N", "B", "N", "B", "N", "B", "B", "B", "B", "N", "N", "N", "B", "B", "N", "B", "N", "N", "B", "N", "B", "B", "N", "N", "B", "N", "N", "B", "N", "B", "B", "B", "B", "B", "B", "N", "N", "N", "N", "N", "N", "Y", "Y", "Y", "Y", "Ge", "Ge", "Ge", "Ge", "Y", "Y", "Y", "Y", "Ge", "Ge", "Ge", "Ge", "Y", "Y", "Y", "Y", "Ge", "Ge", "Ge", "Ge", "Y", "Y"], "cartesian_positions_angstrom": [[-1.838, 4.25, -14.805], [-5.631, 9.594, -14.766], [-1.794, 1.541, -13.573], [-5.668, 6.934, -13.386], [-3.649, 5.483, -12.757], [2.745, 3.688, -12.972], [-3.633, 2.846, -11.754], [0.064, 2.951, -11.754], [-7.652, 8.044, -11.509], [-6.343, 4.859, -10.595], [-7.798, 6.428, -9.74], [-4.923, 6.453, -9.683], [-2.567, 2.661, -9.552], [-2.461, 6.314, -9.601], [-7.749, 9.85, -9.595], [-0.064, 2.688, -9.513], [-1.259, 5.576, -9.284], [-3.776, 5.687, -9.41], [-6.427, 9.276, -9.413], [-1.307, 1.956, -9.344], [1.214, 1.88, -9.467], [-7.654, 7.219, -8.402], [-6.374, 8.134, -8.366], [-3.809, 4.561, -8.324], [-5.071, 7.239, -8.357], [-2.568, 3.654, -8.286], [-1.288, 4.512, -8.27], [-5.106, 3.691, -8.265], [1.252, 4.493, -8.308], [-8.979, 8.102, -8.308], [-3.803, 8.096, -8.262], [2.54, 3.598, -8.337], [-0.02, 3.617, -8.281], [-6.377, 5.418, -7.071], [-7.667, 6.312, -7.074], [-5.105, 6.319, -7.035], [-2.56, 2.716, -7.007], [-2.531, 6.339, -7.0], [-6.388, 9.027, -7.045], [-7.685, 9.922, -7.037], [-3.829, 5.456, -6.999], [-1.284, 5.437, -6.957], [-0.01, 2.706, -7.006], [-1.28, 1.808, -6.985], [1.267, 1.781, -7.021], [-7.657, 7.21, -5.781], [-5.113, 7.223, -5.765], [-6.389, 8.128, -5.763], [-6.393, 4.514, -5.745], [-3.83, 4.524, -5.741], [-2.561, 3.621, -5.729], [-5.118, 3.629, -5.73], [-1.281, 0.892, -5.74], [2.557, 3.594, -5.754], [-8.944, 8.11, -5.752], [-1.276, 4.512, -5.723], [-0.001, 3.603, -5.731], [-6.39, 5.415, -4.481], [-6.386, 9.031, -4.48], [-7.665, 6.321, -4.48], [-5.114, 6.324, -4.469], [-3.839, 5.428, -4.466], [-2.554, 2.71, -4.463], [-2.554, 6.325, -4.459], [-1.28, 5.425, -4.456], [-7.67, 9.929, -4.472], [1.279, 1.793, -4.476], [-1.275, 1.804, -4.464], [0.002, 2.704, -4.463], [-6.387, 8.13, -3.194], [-3.832, 4.517, -3.194], [-6.387, 4.517, -3.194], [-1.278, 4.517, -3.194], [-8.942, 8.13, -3.194], [-1.278, 0.903, -3.194], [-7.665, 7.227, -3.194], [-5.11, 3.613, -3.194], [-5.11, 7.227, -3.194], [-2.555, 3.613, -3.194], [-10.22, 7.227, -3.194], [0.0, 3.613, -3.194], [-7.665, 6.323, -1.916], [-2.555, 6.323, -1.916], [-5.11, 6.323, -1.916], [-2.555, 2.71, -1.916], [-7.665, 9.936, -1.916], [0.0, 2.71, -1.916], [-6.387, 9.033, -1.916], [-3.832, 5.42, -1.916], [-6.387, 5.42, -1.916], [-1.278, 5.42, -1.916], [1.278, 1.807, -1.916], [-1.278, 1.807, -1.916], [-6.387, 8.13, -0.639], [-3.832, 4.517, -0.639], [-6.387, 4.517, -0.639], [-1.278, 4.517, -0.639], [-8.942, 8.13, -0.639], [-1.278, 0.903, -0.639], [-7.665, 7.227, -0.639], [-5.11, 3.613, -0.639], [-5.11, 7.227, -0.639], [-2.555, 3.613, -0.639], [0.0, 0.0, -0.639], [0.0, 3.613, -0.639], [-7.665, 6.323, 0.639], [-2.555, 6.323, 0.639], [-5.11, 6.323, 0.639], [-2.555, 2.71, 0.639], [-7.665, 9.936, 0.639], [0.0, 2.71, 0.639], [-6.387, 9.033, 0.639], [-3.832, 5.42, 0.639], [-6.387, 5.42, 0.639], [-1.278, 5.42, 0.639], [-8.942, 9.033, 0.639], [-1.278, 1.807, 0.639], [-6.387, 8.13, 1.916], [-3.832, 4.517, 1.916], [-6.387, 4.517, 1.916], [-1.278, 4.517, 1.916], [-8.942, 8.13, 1.916], [-1.278, 0.903, 1.916], [-7.665, 7.227, 1.916], [-5.11, 3.613, 1.916], [-5.11, 7.227, 1.916], [-2.555, 3.613, 1.916], [-10.22, 7.227, 1.916], [0.0, 3.613, 1.916], [-7.665, 6.323, 3.194], [-2.555, 6.323, 3.194], [-5.11, 6.323, 3.194], [-2.555, 2.71, 3.194], [-7.665, 9.936, 3.194], [0.0, 2.71, 3.194], [-6.387, 9.033, 3.194], [-3.832, 5.42, 3.194], [-6.387, 5.42, 3.194], [-1.278, 5.42, 3.194], [1.278, 1.807, 3.194], [-1.278, 1.807, 3.194], [-2.55, 3.621, 4.459], [-5.113, 3.622, 4.46], [-5.114, 7.225, 4.475], [-3.828, 4.519, 4.463], [-1.273, 0.902, 4.467], [-1.271, 4.522, 4.463], [0.006, 3.615, 4.464], [-6.389, 4.518, 4.472], [0.005, -0.008, 4.478], [-6.391, 8.128, 4.481], [-8.944, 8.128, 4.475], [-7.666, 7.224, 4.475], [-3.836, 5.436, 5.729], [-2.544, 2.723, 5.735], [-5.111, 6.322, 5.743], [-1.269, 5.437, 5.728], [-1.27, 1.809, 5.736], [-2.548, 6.333, 5.733], [0.002, 2.714, 5.744], [1.28, 1.797, 5.759], [-7.668, 9.926, 5.76], [-6.388, 5.418, 5.76], [-7.67, 6.314, 5.758], [-6.388, 9.018, 5.777], [-2.54, 3.644, 6.984], [-5.113, 3.642, 6.984], [0.006, 3.634, 6.99], [-1.264, 4.547, 7.0], [-3.809, 4.527, 7.007], [-1.277, 0.912, 7.008], [-7.665, 10.828, 7.042], [-7.661, 7.209, 7.027], [-3.836, 8.119, 7.032], [-5.105, 7.207, 7.074], [-8.947, 8.116, 7.032], [-6.39, 8.108, 7.062], [-3.834, 5.487, 8.254], [-5.087, 6.262, 8.268], [-1.258, 5.474, 8.293], [-1.274, 1.826, 8.296], [-2.532, 2.74, 8.29], [-2.532, 6.35, 8.297], [1.272, 1.807, 8.332], [-0.01, 2.71, 8.314], [-7.69, 9.918, 8.326], [-6.356, 5.403, 8.359], [-7.683, 6.267, 8.35], [-6.411, 8.987, 8.401], [-0.012, 3.822, 9.316], [-2.487, 3.795, 9.374], [-7.739, 7.389, 9.327], [-5.06, 3.85, 9.343], [-0.038, 0.04, 9.571], [-1.25, 4.546, 9.552], [1.242, 4.51, 9.527], [-9.001, 8.085, 9.578], [-6.188, 4.598, 9.7], [-6.571, 8.126, 9.682], [-3.756, 4.441, 9.677], [-5.132, 6.667, 10.62], [-7.755, 8.723, 11.588], [-1.164, 1.17, 11.771], [-3.898, 3.048, 11.826], [-7.737, 5.993, 12.764], [-1.395, 4.012, 12.967], [-5.797, 4.483, 13.419], [0.652, 2.61, 13.628], [-3.247, 5.394, 14.799], [-9.546, 7.154, 14.875], [-5.959, 7.368, 14.7], [-2.154, 1.89, 14.992], [0.388, 2.821, 16.299], [-6.044, 4.695, 16.158], [-7.746, 8.585, 16.785], [-4.017, 3.237, 16.765], [-1.475, 4.154, 18.072], [-7.813, 5.916, 18.121], [-4.224, 6.107, 18.115], [-0.354, 0.64, 18.185], [-8.031, 8.775, 19.48], [-4.296, 3.446, 19.473], [-5.994, 7.33, 20.061], [-2.218, 1.978, 19.946], [0.33, 2.886, 21.248], [-6.1, 4.697, 21.532]]}}], "notes_on_the_results": {"notes": ["the relaxation of cell 2 stopped before it had settled, so those values aren't a fully relaxed interface's", "the search could add or remove atoms at the chemical potentials given, as if from a reservoir, and the interface energy includes what that gained; had the two crystals been their only source, with pure elements left over, the same cells would give 3.24 J/m², or less if those elements reacted in turn"]}, "run_times": ["structure search with the learned potential PET-MAD, 2 runs (226 atoms): 1,009 to 1,023 s each on 16 vCPUs (AMD EPYC).", "r²SCAN relaxation in our DFT code, 2 runs (226 atoms): 487 to 1,066 s each on 16 vCPUs (Intel Xeon).", "r²SCAN single point in our DFT code (226 atoms): 953 s on 16 vCPUs (Intel Xeon).", "r²SCAN single point in our DFT code (226 atoms): 152 s on 16 vCPUs (Intel Xeon)."]}